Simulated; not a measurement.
{"formula": "MgMnGa4Se8", "space_group": "C2", "property": "band gap and magnetic moments under pressure", "method": {"name": "r²SCAN+rVV10, from cells of slightly less and more volume with the shape and atoms relaxed, at 0 K", "program": "dft", "known_error": "In our tests of r²SCAN on nine mostly stiff crystals without moments, the gap's dE/d ln V was on average 1.0 eV from the measured one and its dE/dP 7 meV per GPa, though a soft crystal's error per GPa can be many times that, and those tests say nothing of a magnet's slopes."}, "notes": ["The remaining notes are on the crystal's structure and ground state.", "Without a U, the gap in r²SCAN+rVV10 of a compound with moments on an open d shell can be several times too narrow.", "r²SCAN+rVV10 can choose the wrong magnetic order, or give one to a crystal that really has none."], "values": {"gap_slope_with_pressure_meV_per_GPa": 74.4, "gap_slope_with_log_volume_eV": -3.05, "least_direct_gap_slope_with_log_volume_eV": -3.06, "log_moment_slope_with_log_volume": 0.05, "hydrostatic_bulk_modulus_GPa": 40.9}, "structure": {"cell": {"a": 8.037, "b": 10.772, "c": 8.038, "beta": 90}, "sites": [["Mg", "2a", 0, 0, 0], ["Mn", "2b", 0, 0.499, 0.5], ["Ga", "2a", 0, 0.4986, 0], ["Ga", "2b", 0, 1.0004, 0.5], ["Ga", "4c", 0.2504, 0.7496, 0.2517], ["Se", "4c", 0.0088, 0.1361, 0.2621], ["Se", "4c", 0.0072, 0.6333, 0.7592], ["Se", "4c", 0.2387, 0.3631, 0.0074], ["Se", "4c", 0.2401, 0.8657, 0.5088]], "relaxed_in": "r²SCAN+rVV10", "starting_structure": "a guess, made by putting other elements into another crystal's structure, and relaxing or resizing it with learned potentials"}, "ground_state": {"method": "r²SCAN+rVV10", "program": "dft", "energy_above_hull_meV_per_atom": 0, "band_gap_eV": 2.22, "magnetic_order": "antiferromagnetic"}, "notes_on_the_results": {"notes": ["With 2% less and more volume (steps of 0.02 in ln V), and the shape and atoms relaxed, in the same magnetic order, the pressure changes by +0.86 and −0.78 GPa, which is a bulk modulus of 40.9 GPa. Each 1% of volume changes a by 0.39%, b by 0.22% and c by 0.39%, and the angles too.", "The r²SCAN+rVV10 gap changes by +59 meV when squeezed and by −62 meV when stretched, so dE/d ln V is −3.05 eV and dE/dP is 74.4 meV per GPa.", "The gap stays direct, so the least direct gap has nearly the same slope.", "The integral of the spin density's size, which is 0.36 μB per atom, changes by −0.10% when squeezed and by +0.10% when stretched, so d ln m/d ln V is 0.05."]}, "run_times": {"this_property": ["r²SCAN+rVV10 relaxation in a fixed cell, 11 runs (28 atoms, 60 k-points, spin-polarised): from 1.8 min (1 step) to 4.8 min (5 steps) on 16 vCPUs (AMD EPYC), summing to 39 min.", "r²SCAN+rVV10 single point with band energies, 3 runs (28 atoms, 60 k-points, spin-polarised): from 89 s (bands at 49 k-points) to 1.9 min (bands at 50 k-points) on 16 vCPUs (AMD EPYC), summing to 5.2 min.", "Together these used 12 vCPU-hours."]}}